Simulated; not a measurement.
{"formula": "HgTeCl", "space_group": "C2/m", "property": "band gap", "method": {"name": "HSE06, without phonons or spin–orbit coupling, but for the values that name the coupling", "program": "dft", "known_error": "In our tests on 150 semiconductors to which it gave 1 to 4 eV, HSE06 missed the measured gap by 0.3 eV on average, and was up to about 1 eV too narrow in ionic ones."}, "notes": ["HSE06's band edges were sought on its k-mesh, at points where the ground state's bands lie at or near their edges, and where its own levels pointed to a narrower gap. So a place that symmetry doesn't fix is usually taken from those bands, and is only rough.", "The change that spin–orbit coupling makes to the gap is from HSE06 made self-consistent with it.", "Coordinates of k are in the reciprocal axes of the conventional cell."], "values": {"band_gap_eV": 1.26, "gap_type": "indirect", "valence_top_at": "zone-boundary point k = (1, 0, −0.5)", "conduction_bottom_at": "near k = (0.58, 0, 0.16)", "least_direct_gap_eV": 1.55, "least_direct_gap_at": "near k = (0.66, 0, 0.15)", "band_gap_with_spin_orbit_eV": 1.24, "least_direct_gap_with_spin_orbit_eV": 1.53}, "structure": {"cell": {"a": 11.507, "b": 4.602, "c": 7.063, "beta": 95.31}, "sites": [["Hg", "4i", 0.0946, 0, 0.2868], ["Te", "4i", 0.3842, 0, 0.9228], ["Cl", "4i", 0.1415, 0, 0.6461]], "relaxed_in": "r²SCAN+rVV10", "starting_structure": "a calculated one from the Alexandria database"}, "ground_state": {"method": "r²SCAN+rVV10", "program": "dft", "energy_above_hull_meV_per_atom": 48, "band_gap_eV": 0.81, "band_gap_with_spin_orbit_eV": 0.81, "magnetic_order": "none"}, "notes_on_the_results": {"notes": ["The remaining notes are on the crystal's structure and ground state.", "The crystal's relaxation began in space group P-1 with 6 atoms in the primitive cell, and ended within 0.03 Å of the higher symmetry of space group C2/m."]}, "run_times": {"this_property": ["HSE06 single point with band energies, 2 runs (6 atoms): 8 s (24 k-points, bands at 3 k-points) and 15 s (90 k-points, bands at 6 k-points) on 16 vCPUs (AMD EPYC).", "HSE06+SOC single point with band energies (6 atoms, 24 k-points, bands at 3 k-points): 73 s on 16 vCPUs (Intel Xeon).", "Together these used 26 vCPU-minutes."]}}